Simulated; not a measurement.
{"formula": "Hf3Pd12Ga", "space_group": "P4/mmm", "property": "electric field gradients and quadrupole couplings", "method": {"name": "r²SCAN", "program": "our DFT code", "known_error": "In our tests on 74 crystals, 83 quadrupole couplings of various elements lay typically 10% from the measured ones, and within 25% four times in five, though small ones can be far off."}, "notes": ["The gradients are for atoms at rest. Vzz is the tensor's principal value of largest size. A coupling is the size of eQVzz/h, for the isotope's tabulated quadrupole moment Q (Stone, IAEA, INDC(NDS)-0833, 2021). A site's number counts its element's sites in the structure's order.", "Spin–orbit coupling is left out, which can move the gradients at and beside Hf. In our tests it moved some heavy elements' by next to nothing, and Bi's in Bi₂Se₃ by over half."], "caution": "Some of these results are doubtful; see the notes after them.", "values": {"sites": {"Hf1": {"Vzz_1e21_V_per_m2": null}, "Hf2": {"Vzz_1e21_V_per_m2": 0.69, "asymmetry": 0.0, "isotope": "177Hf", "quadrupole_coupling_size_MHz": 56.4, "highest_NQR_line_MHz": 12.1}, "Pd1": {"Vzz_1e21_V_per_m2": -9.16, "asymmetry": 0.0, "isotope": "105Pd", "quadrupole_coupling_size_MHz": 146, "highest_NQR_line_MHz": 43.8}, "Pd2": {"Vzz_1e21_V_per_m2": -8.13, "asymmetry": 0.0, "isotope": "105Pd", "quadrupole_coupling_size_MHz": 130, "highest_NQR_line_MHz": 38.9}, "Pd3": {"Vzz_1e21_V_per_m2": -9.96, "asymmetry": 0.0, "isotope": "105Pd", "quadrupole_coupling_size_MHz": 159, "highest_NQR_line_MHz": 47.7}, "Pd4": {"Vzz_1e21_V_per_m2": -8.96, "asymmetry": 0.01, "isotope": "105Pd", "quadrupole_coupling_size_MHz": 143, "highest_NQR_line_MHz": 42.9}, "Pd5": {"Vzz_1e21_V_per_m2": -10.2, "asymmetry": 0.08, "isotope": "105Pd", "quadrupole_coupling_size_MHz": 162, "highest_NQR_line_MHz": 48.6}, "Ga": {"Vzz_1e21_V_per_m2": 0.35, "asymmetry": 0.0, "Vzz_axis": "along c", "isotope": "69Ga", "quadrupole_coupling_size_MHz": 1.45, "highest_NQR_line_MHz": 0.727}}}, "structure": {"cell": {"a": 3.966, "c": 15.773}, "sites": [["Hf", "1a", 0, 0, 0], ["Hf", "2g", 0, 0, 0.2564], ["Pd", "1c", 0.5, 0.5, 0], ["Pd", "1d", 0.5, 0.5, 0.5], ["Pd", "2h", 0.5, 0.5, 0.2518], ["Pd", "4i", 0, 0.5, 0.1258], ["Pd", "4i", 0, 0.5, 0.3779], ["Ga", "1b", 0, 0, 0.5]], "relaxed_in": "r²SCAN", "starting_structure": "a guess, made by putting other elements into another crystal's structure, and relaxing or resizing it with learned potentials"}, "ground_state": {"method": "r²SCAN", "program": "our DFT code", "energy_above_hull_meV_per_atom": 0, "magnetic_order": "none"}, "notes_on_the_results": {"notes": ["In 10²¹ V/m², Vzz comes out as +0.39 (asymmetry 0.00) at Hf1. That isn't given as a value, since it changes much with the k-points.", "At Ga, a coarser mesh of k-points changes the gradient by 16%.", "By Löwdin's projections, Ga's p orbital along the axis of Vzz holds 0.70 electrons, and the two across it 0.67 each on average. These counts move charge from anions to cations, so they compare only between sites with like neighbours, and to about 0.03 electron. In our tests an imbalance of under 0.2 electron followed the gradient poorly.", "The gradient at Pd1, Pd2, Pd3, Pd4 and Pd5 is what is left of large parts that cancel. In our repeats of gradients over 0.3 × 10²¹ V/m² that passed our other checks, our DFT code's and VASP's sizes differed by over a quarter at 3 of 36 sites of Pd and 12 of 55 of Pt.", "At Hf2, Pd1, Pd2, Pd3, Pd4 and Pd5, a coarser mesh of k-points may change the gradient by up to a quarter, or by 0.04 × 10²¹ V/m² where it is small."]}, "run_times": {"this_property": ["Our DFT code, r²SCAN single point with electric field gradients (16 atoms, 768 k-points): 23 s on 16 vCPUs (AMD EPYC).", "Our DFT code, r²SCAN single point with electric field gradients (16 atoms, 392 k-points): 50 s on 4 vCPUs (AMD EPYC).", "Our DFT code, r²SCAN single point (16 atoms, 864 k-points): 33 s on 16 vCPUs (AMD EPYC).", "Together these used 18 vCPU-minutes."]}}